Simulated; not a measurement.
{"material": "amorphous Al₆₂Mg₂₃Na₁₅ oxide", "family": "silicate glasses and oxynitrides", "design": {"base": "Al", "second": "Na", "second_percent": 15, "third": "Mg", "third_percent": 23, "fourth": null, "fourth_percent": 0, "nitrogen": 0}, "nominal_atomic_percent": {"Al": 27.74, "Mg": 10.29, "Na": 6.71, "O": 55.26}, "method": "One cell of this glass, which learned potentials quenched from the melt and DFT then relaxed. One cell's values scatter about the glass's. Springs kept the hot anions from pairing. So fast a quench leaves more disorder than a real glass has, and the composition may really crystallise or unmix. VASP then calculated the cells in r²SCAN+rVV10 at one k-point, without spin. A cell counts as relaxed if no force is over 0.15 eV/Å. A learned potential proposes how the ions follow a strain or a field, and directions in which it slides are pinned. That can leave one cell's modulus a fifth too high. The moduli are Voigt's averages, an upper bound. Neighbours are counted within 1.32 times the cation's usual distance to its three nearest anions, and their means are over the cations. The mean bond length averages each kind of bond's median. The formation energy is from the elements' crystals and molecules, whose runs had their own cutoff and k-meshes, with no correction. The electrons' responses are plain r²SCAN's. The spectrum is of independent electrons on a finer mesh, with the empty bands raised by HSE06's shift. Tauc's line is fitted where α is 30,000 to 200,000 per cm, and no gap is given where it ends well below the cells' lowest transitions. The index is at 633 nm, from ε∞ in a finite field, with that spectrum's dispersion.", "check_against_measurements": {"summary": "Against measurements on dense films and bulk glasses of oxides and oxynitrides, this method's mean error, and its root-mean-square error in a change, were: density 1% low and 5% (45 cases); Young's modulus 18% low and 21% (29 cases); index 1% high and 3% (34 cases); dielectric constant κ 3% low and 37% (76 cases); Tauc gap 13% low and 23% (31 cases, and 1 with no value). Over amorphous materials of all sorts, they were 1% high and 2% for 50 bond lengths, and 1% high and 13% for 53 coordination numbers. No formation energy or thermal conductivity was compared.", "properties": {"density": {"bar": "met", "least_change_taken_as_resolved": "12%"}, "Young's modulus": {"bar": "missed, with an error in a change of 21% (23% among films), against a bar of 11% and 64% for predicting no change", "least_change_taken_as_resolved": "26%"}, "refractive index": {"bar": "missed, with an error in a change of 4.1% among films, against a bar of 3.5% and 19% for predicting no change", "least_change_taken_as_resolved": "7%"}, "dielectric constant κ": {"bar": "missed, with an error in a change of 37% (45% among films), against a bar of 15% and 90% for predicting no change", "least_change_taken_as_resolved": "45%"}, "Tauc gap": {"bar": "missed, with an error in a change of 23%, against a bar of 9% and 39% for predicting no change", "least_change_taken_as_resolved": "26%"}, "mean bond length": {"bar": "missed, with an error in a change of 2.7% among films, against a bar of 2% and 22% for predicting no change", "least_change_taken_as_resolved": "4%"}, "mean coordination number": {"bar": "missed, with an error in a change of 13% (15% among films), against a bar of 10% and 69% for predicting no change", "least_change_taken_as_resolved": "17%"}}}, "atoms_in_the_cell": {"Al": 28, "Mg": 10, "Na": 6, "O": 55}, "density_g_per_cm3": 2.811, "youngs_modulus_gpa": 110.794, "mean_coordination": 4.591, "mean_bond_length_angstrom": 1.968, "formation_energy_ev_per_atom": -3.025, "static_dielectric_constant": 7.613, "refractive_index": 1.618, "tauc_gap_ev": 5.217, "bulk_modulus_gpa": 87.122, "shear_modulus_gpa": 43.008, "electronic_dielectric_constant": 2.574, "hse06_gap_between_levels_at_gamma_ev": 4.77, "failures": [], "structure_from_the_learned_potential": {"cubic_cell_side_angstrom": 10.628, "positions_angstrom": {"Al": [[4.82, 8.316, 6.705], [9.531, 7.365, 5.397], [0.271, 3.619, 2.618], [0.622, 9.688, 10.162], [5.837, 5.651, 3.607], [8.824, 5.202, 0.245], [3.427, 10.272, 4.989], [8.734, 5.102, 3.06], [9.606, 10.33, 5.324], [1.108, 8.162, 4.38], [8.319, 8.226, 10.323], [6.527, 3.688, 9.645], [2.685, 3.818, 7.775], [7.72, 8.3, 7.23], [1.057, 1.368, 1.436], [4.233, 0.386, 2.276], [0.008, 4.492, 8.571], [2.106, 4.052, 10.505], [2.88, 10.294, 8.002], [2.507, 5.657, 2.734], [4.639, 5.09, 6.474], [5.365, 8.703, 3.477], [6.986, 0.109, 1.567], [10.354, 2.649, 6.931], [8.849, 1.846, 3.205], [5.987, 6.569, 8.841], [6.514, 0.784, 4.449], [7.483, 1.735, 7.566]], "Mg": [[4.552, 5.402, 0.853], [9.204, 1.78, 10.192], [8.388, 5.124, 7.451], [9.959, 10.344, 8.008], [2.314, 9.086, 2.198], [7.122, 3.333, 5.212], [4.752, 1.569, 7.362], [6.696, 3.033, 1.719], [1.141, 5.059, 5.635], [4.496, 1.901, 10.182]], "Na": [[3.82, 8.565, 10.323], [1.874, 7.081, 7.779], [6.33, 10.147, 9.169], [2.903, 2.571, 4.982], [8.241, 8.116, 2.706], [0.527, 6.829, 0.776]], "O": [[6.54, 10.061, 3.216], [8.491, 6.847, 0.752], [6.851, 2.292, 3.583], [2.018, 9.651, 4.189], [9.48, 5.509, 9.296], [8.391, 0.718, 8.64], [9.245, 3.547, 3.766], [8.256, 6.809, 6.49], [9.116, 9.186, 6.618], [9.881, 4.83, 1.673], [7.057, 4.842, 2.603], [4.33, 3.447, 7.088], [1.184, 3.098, 1.047], [10.277, 0.946, 6.37], [2.532, 5.356, 0.971], [1.496, 3.06, 6.676], [10.29, 2.787, 8.762], [4.254, 9.22, 2.213], [0.086, 0.579, 0.254], [6.385, 1.362, 6.156], [4.256, 5.499, 2.867], [5.464, 1.014, 1.18], [4.143, 0.392, 8.987], [9.186, 6.445, 3.961], [1.802, 7.259, 3.027], [6.735, 5.011, 8.56], [2.885, 5.359, 6.555], [5.348, 3.664, 0.334], [1.487, 4.474, 3.634], [7.398, 9.431, 0.568], [4.454, 0.773, 4.018], [1.614, 4.949, 9.005], [6.289, 7.302, 3.577], [5.806, 4.811, 5.169], [0.668, 7.079, 5.697], [4.456, 8.809, 5.024], [8.445, 0.601, 4.408], [10.257, 4.655, 6.853], [6.286, 9.208, 6.942], [5.222, 6.647, 7.2], [8.316, 3.086, 6.792], [3.256, 0.521, 6.467], [7.989, 3.623, 0.031], [10.086, 8.899, 4.334], [3.441, 8.659, 7.695], [0.04, 1.799, 2.838], [3.069, 3.045, 9.448], [4.986, 6.7, 10.193], [2.596, 0.646, 1.773], [8.185, 1.418, 1.563], [1.668, 8.711, 0.46], [6.204, 2.202, 8.764], [1.239, 10.153, 8.565], [9.777, 8.891, 9.617], [7.311, 7.798, 8.901]]}}, "structure_relaxed_by_dft": {"cubic_cell_side_angstrom": 10.601, "positions_angstrom": {"Al": [[4.807, 8.304, 6.68], [9.505, 7.357, 5.396], [0.269, 3.598, 2.619], [0.618, 9.648, 10.132], [5.838, 5.636, 3.598], [8.795, 5.185, 0.252], [3.416, 10.25, 4.971], [8.722, 5.097, 3.053], [9.592, 10.309, 5.306], [1.099, 8.14, 4.361], [8.292, 8.196, 10.294], [6.493, 3.673, 9.629], [2.679, 3.815, 7.746], [7.692, 8.282, 7.212], [1.051, 1.357, 1.43], [4.228, 0.38, 2.261], [0.004, 4.5, 8.548], [2.098, 4.036, 10.469], [2.866, 10.271, 7.98], [2.504, 5.635, 2.728], [4.63, 5.083, 6.452], [5.361, 8.673, 3.458], [6.982, 0.111, 1.562], [10.323, 2.645, 6.917], [8.82, 1.847, 3.213], [5.967, 6.551, 8.814], [6.488, 0.779, 4.439], [7.459, 1.722, 7.551]], "Mg": [[4.542, 5.394, 0.86], [9.186, 1.773, 10.17], [8.356, 5.109, 7.427], [9.93, 10.313, 7.989], [2.315, 9.052, 2.183], [7.076, 3.304, 5.223], [4.73, 1.568, 7.355], [6.681, 3.02, 1.716], [1.132, 5.05, 5.617], [4.474, 1.889, 10.166]], "Na": [[3.824, 8.557, 10.276], [1.864, 7.066, 7.761], [6.315, 10.139, 9.157], [2.884, 2.562, 4.961], [8.24, 8.107, 2.706], [0.529, 6.798, 0.769]], "O": [[6.529, 10.034, 3.203], [8.461, 6.827, 0.764], [6.837, 2.289, 3.576], [2.013, 9.627, 4.166], [9.441, 5.505, 9.274], [8.367, 0.706, 8.624], [9.238, 3.542, 3.757], [8.22, 6.791, 6.473], [9.098, 9.152, 6.593], [9.864, 4.811, 1.664], [7.049, 4.825, 2.587], [4.327, 3.444, 7.066], [1.179, 3.084, 1.042], [10.25, 0.944, 6.364], [2.526, 5.334, 0.968], [1.487, 3.057, 6.655], [10.262, 2.793, 8.749], [4.252, 9.187, 2.194], [0.075, 0.559, 0.259], [6.356, 1.37, 6.14], [4.252, 5.491, 2.868], [5.462, 1.011, 1.174], [4.129, 0.382, 8.973], [9.18, 6.432, 3.961], [1.797, 7.233, 3.015], [6.706, 4.99, 8.538], [2.878, 5.352, 6.529], [5.318, 3.649, 0.348], [1.494, 4.45, 3.628], [7.379, 9.409, 0.555], [4.447, 0.772, 4.002], [1.614, 4.946, 8.973], [6.299, 7.284, 3.569], [5.802, 4.802, 5.157], [0.67, 7.073, 5.695], [4.445, 8.786, 4.999], [8.414, 0.601, 4.412], [10.22, 4.653, 6.833], [6.267, 9.207, 6.923], [5.213, 6.638, 7.174], [8.298, 3.07, 6.779], [3.244, 0.527, 6.449], [7.956, 3.614, 0.035], [10.057, 8.884, 4.311], [3.426, 8.641, 7.666], [0.04, 1.778, 2.836], [3.063, 3.034, 9.409], [4.968, 6.681, 10.167], [2.597, 0.646, 1.751], [8.176, 1.42, 1.564], [1.672, 8.674, 0.448], [6.181, 2.183, 8.751], [1.228, 10.129, 8.54], [9.751, 8.85, 9.583], [7.28, 7.78, 8.878]]}}, "run_times": ["melt and quench on the learned potential PET-MAD-S 1.6 (with VASP's single points, to correct its pressure), 6 runs (98 to 101 atoms): 5,617 to 5,772 s each on 4 vCPUs (AMD EPYC).", "r²SCAN+rVV10 relaxation in VASP, 6 runs (98 to 101 atoms): 350 to 676 s each on 16 vCPUs (AMD EPYC, Intel Xeon).", "r²SCAN response to a field in VASP, 4 runs (98 to 99 atoms): 545 to 1,144 s each on 16 vCPUs (AMD EPYC, Intel Xeon).", "r²SCAN+rVV10 force constants in VASP, 4 runs (98 to 99 atoms): 942 to 1,065 s each on 16 vCPUs (AMD EPYC).", "r²SCAN+rVV10 elastic constants in VASP, 6 runs (98 to 101 atoms): 1,039 to 1,966 s each on 16 vCPUs (AMD EPYC, Intel Xeon).", "HSE06 levels in VASP, 4 runs (98 to 99 atoms): 106 to 150 s each on 16 vCPUs (AMD EPYC, Intel Xeon).", "r²SCAN optical spectrum in VASP, 4 runs (98 to 99 atoms): 260 to 579 s each on 16 vCPUs (AMD EPYC)."]}